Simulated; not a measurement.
{"formula": "PdSe2", "space_group": "Pbca", "property": "the electronic and static permittivities, Born charges and optical vibrations at Γ", "method": {"name": "the dielectric response, starting from the crystal as relaxed in HSEsol", "program": "our DFT code", "run_in": "HSEsol", "as_run": ["Our DFT code calculated the response to a field and the vibrations at Γ by perturbation theory in HSEsol, for the relaxed crystal. The force constants come from a coarser k-mesh than usual, and are corrected by the change that r²SCAN shows between the two."], "by_quantity": ["birefringence: HSEsol, of the electrons alone, at long wavelengths; in size", "refractive index: HSEsol, of the electrons alone, at long wavelengths"], "in_general": "Perturbation theory gives the electronic permittivity and, except in most magnets, the Born charges. Where it can't take the ground state's functional, another stands in. Harmonic vibrations give the ions' part. Against measurements, r²SCAN's electronic permittivity was typically 5% off (HSE06's 2%), at worst 31% high or 66% low, and the top frequency 3%. Across 120 crystals, r²SCAN's static permittivity was typically 4% off below 20, and 21% above. Our DFT code gives the electrons' response and force constants. A repeat uses VASP. Our own scripts take slopes where runs give only forces or Berry phases, impose symmetry and sum rules, find the modes, and apply Gonze and Lee's formulas."}, "notes": ["Our DFT code calculated the response to a field and the vibrations at Γ by perturbation theory in HSEsol, for the relaxed crystal. The force constants come from a coarser k-mesh than usual, and are corrected by the change that r²SCAN shows between the two."], "caution": "Some of these results are doubtful; see the notes after them.", "structure": {"cell": {"a": 5.68, "b": 5.817, "c": 8.078}, "sites": [["Pd", "4a", 0, 0, 0], ["Se", "8c", 0.1111, 0.1186, 0.411]], "relaxed_in": "HSEsol", "starting_structure": "a measured one from the Crystallography Open Database"}, "values": {"electronic_permittivity": 10.68, "static_permittivity": 11.4, "refractive_index": 3.268, "birefringence": 1.121, "lowest_optical_vibration_at_Γ_in_cm⁻¹": 17, "highest_vibration_at_Γ_without_the_longitudinal_shift_in_cm⁻¹": 288, "highest_vibration_at_Γ_with_the_longitudinal_shift_in_cm⁻¹": 288}, "notes_on_the_results": {"notes": ["Electronic permittivity ε∞, with the ions held: 12.88 along a, 12.99 along b and 6.17 along c, with a mean of 10.68. Well below the gap and above the vibrations, the mean gives a refractive index of 3.268, and the birefringence is 1.121. Light that passes straight through the layers has indices of 3.589 and 3.605, which differ by 0.016.", "Born charges in e, as means over directions: Pd −0.55 (principal values −1.02, −0.75 and +0.14), Se +0.27 (principal values −0.42, −0.02 and +1.25).", "Static permittivity, with the ions free and the cell held: 13.9 along a, 14.2 along b and 6.23 along c, with a mean of 11.4. For a field straight across the layers it is 6.23. Of the 0.76 that the ions add to the mean, 0.32 comes from the vibration at 125 cm⁻¹ (kinetic energy 63% Se and 37% Pd), 0.18 from that at 139 cm⁻¹ (57% Se and 43% Pd) and 0.11 from that at 104 cm⁻¹ (97% Se). The polar vibrations' mean frequency, weighted by what each adds and taken over inverse squares, is 129 cm⁻¹. That leaves out those under 104 cm⁻¹, which together add only 0.03.", "Optical vibrations at Γ, without the longitudinal shift, run from 17 to 288 cm⁻¹, and number 33. The lowest one's kinetic energy is 59% Se and 41% Pd, and the highest one's 100% Se. With the field that a long polar wave brings, the polar vibrations reach 274 cm⁻¹ at most, so the highest frequency is still the 288 of one that isn't polar.", "The lowest frequency is too near zero to tell whether the crystal would distort, since for such a vibration a real one under 20 cm⁻¹ can't be told from an imaginary one."], "on_the_method": {"caveats": ["The lowest frequency is too near zero to tell whether the crystal would distort, since for such a vibration a real one under 20 cm⁻¹ can't be told from an imaginary one."]}}, "run_times": {"this_calculation": ["Our DFT code, HSEsol DFPT Γ-point phonons with their ground state (12 atoms, 18 k-points): 13 min on 16 vCPUs (Intel Xeon).", "Our DFT code, r²SCAN DFPT Γ-point phonons with their ground state, 2 runs (12 atoms): 20 s (18 k-points) and 54 s (96 k-points) on 16 vCPUs (AMD EPYC).", "Our DFT code, HSEsol single point (12 atoms, 36 k-points): 59 s on 16 vCPUs (AMD EPYC).", "Our DFT code, HSEsol DFPT permittivity and Born charges with their ground state (12 atoms, 36 k-points, 384-point k-mesh for the field's response in a reduced basis, 12-point k-mesh for the exact exchange in that response): 32 min on 32 vCPUs (AMD EPYC).", "Together these used 21 vCPU-hours."]}}